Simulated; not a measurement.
{"formula": "ScIrF6", "space_group": "R-3", "property": "Bader charges", "method": {"name": "r²SCAN, with Bader's analysis of the density", "program": "our DFT code", "known_error": "In our tests on over 100 crystals, our DFT code's and VASP's mean charges of an element differed by 0.01 e in the median, and by about 0.3 e at most, in perchlorates, where our DFT code's match a calculation with all the electrons."}, "notes": ["A Bader charge is not an oxidation state: in a salt it's usually smaller, and in an alloy it also counts how the atoms share the space.", "Our own script averages the atoms' charges, and gives any maximum of the density on a bond between two like atoms of a non-metal or metalloid to those atoms.", "The values leave out spin–orbit coupling.", "The remaining notes are on the crystal's structure and ground state.", "In our tests on compounds of Rh, Ir, Pd, Pt or Au with oxygen or a halogen, the gap in r²SCAN was typically 30 to 50% narrower than HSE06's, which may itself be too wide.", "With spin–orbit coupling a gap in r²SCAN is usually too narrow, so it needn't be nearer the real one than the gap without."], "structure": {"cell": {"a": 5.144, "c": 14.101}, "sites": [["Sc", "3a", 0, 0, 0], ["Ir", "3b", 0, 0, 0.5], ["F", "18f", 0.0029, 0.3694, 0.2502]], "relaxed_in": "r²SCAN", "starting_structure": "a calculated one from the Alexandria database"}, "values": {"mean_charges_e": {"Sc": 2.27, "Ir": 1.82, "F": -0.68}, "mean_basin_volumes_Å3": {"Sc": 8.2, "Ir": 13.8, "F": 14.3}}, "ground_state": {"method": "r²SCAN", "program": "our DFT code", "energy_above_hull_meV_per_atom": 20, "magnetic_order": "none"}, "run_times": {"this_property": ["Our DFT code, r²SCAN single point with Bader charges (8 atoms, 7×7×7 k-mesh): 7 s on 4 vCPUs (AMD EPYC)."]}}